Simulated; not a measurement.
{"formula": "HoYAg2Te4", "space_group": "Cmm2", "property": "effective masses", "method": {"name": "r²SCAN+rVV10 without spin–orbit coupling or phonons, as the bare bands' conductivity masses, averaged over each edge's carriers at 300 K", "program": "Our DFT code and BoltzTraP2 26.3.1", "known_error": "We have no test with 4f electrons in the core, and in our tests against HSE06 with spin–orbit coupling, r²SCAN's mean masses were 8% off for the electrons of 12 semiconductors and 13% off for the holes of nine, which were mostly too light."}, "notes": ["A carrier's mass is the harmonic mean over directions.", "The distance to the next band is the least at one k-point, among the states within 0.1 eV of the edge.", "Spin–orbit coupling on its heavy atoms can change the masses markedly.", "Real 4f levels, which are left out, can lie within the gap, and then take the place of a band edge.", "Coordinates of k are in the reciprocal axes of the conventional cell.", "The remaining notes are on the crystal's structure and ground state.", "Ho is calculated as trivalent, with its 4f electrons held in the core, so their moment and levels are left out. Its PAW file is pslibrary's, regenerated with an added f projector that was set by agreement with VASP.", "r²SCAN+rVV10 puts Cu's and Ag's filled d levels too high, so such a compound's gap is typically 0.6 to 1.1 eV too narrow, and can close.", "The ground state's values with spin–orbit coupling are our DFT code's without it, plus the changes that VASP finds in r²SCAN, since our DFT code can't add it with our PAW files that hold 4f electrons in the core."], "values": {"electron_mass_mₑ": 0.52, "electron_masses_by_direction_mₑ": {"along c": 0.33, "along b": 0.61, "along a": 0.98}, "electron_density_of_states_mass_mₑ": 0.76, "effective_density_of_conduction_states_at_300_K_per_cm3": 1.7e+19, "conduction_bottom_at": "near k = (0, 0, 0.05)", "distance_to_the_next_conduction_band_eV": 0.05, "hole_mass_mₑ": 0.44, "hole_masses_by_direction_mₑ": {"along c": 0.36, "along a": 0.49, "along b": 0.5}, "hole_density_of_states_mass_mₑ": 0.43, "effective_density_of_valence_states_at_300_K_per_cm3": 7e+18, "valence_top_at": "Γ", "distance_to_the_next_valence_band_eV": 0.15}, "structure": {"cell": {"a": 10.029, "b": 10.031, "c": 4.619}, "sites": [["Ag", "4c", 0.25, 0.25, 0], ["Ho", "2a", 0, 0, 0.1978], ["Y", "2b", 0, 0.5, 0.802], ["Te", "4d", 0.2016, 0, 0.7119], ["Te", "4e", 0, 0.2963, 0.2898]], "relaxed_in": "r²SCAN+rVV10", "starting_structure": "a calculated one from the Open Quantum Materials Database"}, "ground_state": {"method": "r²SCAN+rVV10", "program": "our DFT code", "energy_above_hull_meV_per_atom": 1, "magnetic_order_without_4f_moments": "none"}, "run_times": {"this_property": ["Our DFT code, r²SCAN+rVV10 single point with band energies, 2 runs (8 atoms, 48 k-points): 11 s (bands at 1 k-point) and 26 s (bands at 47 k-points) on 4 vCPUs (Intel Xeon).", "Our DFT code, r²SCAN+rVV10 single point with band energies, 5 runs (8 atoms, 48 k-points): from 16 s (bands at 248 k-points) to 34 s (bands at 320 k-points) on 16 vCPUs (Intel Xeon), summing to 1.7 min.", "BoltzTraP2, band interpolation and Boltzmann transport (8 atoms, 5 bands, 729 irreducible k-points): 23 s on 4 vCPUs (AMD EPYC).", "Together these used 31 vCPU-minutes."]}}